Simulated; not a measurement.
{"formula": "Ba3In4Ge4", "space_group": "Immm", "property": "electric field gradients and quadrupole couplings", "method": {"name": "r²SCAN", "program": "dft", "known_error": "In our tests on 74 crystals, 83 quadrupole couplings of various elements lay typically 10% from the measured ones, and within 25% four times in five, though small ones can be far off."}, "notes": ["The gradients are for atoms at rest. Vzz is the tensor's principal value of largest size. A coupling is the size of eQVzz/h, for the isotope's tabulated quadrupole moment Q (Stone, IAEA, INDC(NDS)-0833, 2021). A site's number counts its element's sites in the structure's order.", "Spin–orbit coupling is left out, which can move the gradients at and beside In. In our tests it moved some heavy elements' by next to nothing, and Bi's in Bi₂Se₃ by over half."], "caution": "Some of these results are doubtful; see the notes after them.", "values": {"sites": {"Ba1": {"Vzz_1e21_V_per_m2": 4.21, "asymmetry": 0.72, "isotope": "137Ba", "quadrupole_coupling_size_MHz": 24.0, "highest_NQR_line_MHz": 13.0}, "Ba2": {"Vzz_1e21_V_per_m2": -4.47, "asymmetry": 0.31, "isotope": "137Ba", "quadrupole_coupling_size_MHz": 25.5, "highest_NQR_line_MHz": 13.0}, "In": {"Vzz_1e21_V_per_m2": -4.35, "asymmetry": 0.68, "Vzz_axis": "at 36° to its shortest bond (to Ge)", "isotope": "115In", "quadrupole_coupling_size_MHz": 81.2, "highest_NQR_line_MHz": 13.0}, "Ge1": {"Vzz_1e21_V_per_m2": -14.5, "asymmetry": 0.08, "isotope": "73Ge", "quadrupole_coupling_size_MHz": 68.6, "highest_NQR_line_MHz": 11.4}, "Ge2": {"Vzz_1e21_V_per_m2": -9.89, "asymmetry": 0.65, "isotope": "73Ge", "quadrupole_coupling_size_MHz": 46.9, "highest_NQR_line_MHz": 7.54}}}, "structure": {"cell": {"a": 5.258, "b": 7.605, "c": 15.849}, "sites": [["Ba", "2a", 0, 0, 0], ["Ba", "4j", 0.5, 0, 0.3774], ["In", "8l", 0, 0.3009, 0.33], ["Ge", "4h", 0, 0.1708, 0.5], ["Ge", "4i", 0, 0, 0.2132]], "relaxed_in": "r²SCAN", "starting_structure": "a calculated one from the Alexandria database"}, "ground_state": {"method": "r²SCAN", "program": "dft", "energy_above_hull_meV_per_atom": 119, "magnetic_order": "none"}, "notes_on_the_results": {"notes": ["At In, a coarser mesh of k-points changes the gradient by 7%.", "By Löwdin's projections, In's p orbital along the axis of Vzz holds 0.63 electrons, and the two across it 0.58 each on average. These counts move charge from anions to cations, so they compare only between sites with like neighbours, and to about 0.03 electron. In our tests an imbalance of under 0.2 electron followed the gradient poorly.", "At Ba1, Ba2, Ge1 and Ge2, a coarser mesh of k-points may change the gradient by up to a quarter, or by 0.04 × 10²¹ V/m² where it is small."]}, "run_times": {"this_property": ["r²SCAN single point with electric field gradients, 2 runs (11 atoms): 11 s (320 k-points) and 16 s (576 k-points) on 16 vCPUs (Intel Xeon).", "r²SCAN single point (11 atoms, 320 k-points): 25 s on 16 vCPUs (Intel Xeon).", "Together these used 14 vCPU-minutes."]}}